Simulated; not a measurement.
{"formula": "V12PdGa3", "space_group": "Pmmm", "property": "magnetic moments under pressure", "method": {"name": "r²SCAN, from cells of slightly less and more volume with the shape and atoms relaxed, at 0 K", "program": "dft", "known_error": "In our tests of r²SCAN on three strongly magnetic metals, the net moment's fall with pressure was within 12% of the measured one in two of them, but three times too small in YFe₂, and in 29 crystals whose d ln m/d ln V was 1 or more, another meta-GGA found no magnetic order in half, and typically differed by a factor of two in the rest."}, "notes": ["The remaining notes are on the crystal's structure and ground state.", "r²SCAN can give a metal moments that are too large, or that the real one lacks, and can choose the wrong order."], "caution": "Some of these results are doubtful; see the notes after them.", "structure": {"cell": {"a": 4.779, "b": 4.779, "c": 9.581}, "sites": [["V", "2m", 0, 0.2501, 0], ["V", "2n", 0, 0.2499, 0.5], ["V", "2s", 0.5, 0, 0.1206], ["V", "2s", 0.5, 0, 0.371], ["V", "4x", 0.2492, 0.5, 0.251], ["Pd", "1f", 0.5, 0.5, 0], ["Ga", "1h", 0.5, 0.5, 0.5], ["Ga", "2q", 0, 0, 0.2499]], "relaxed_in": "r²SCAN", "starting_structure": "a calculated one from the Alexandria database"}, "values": {"log_moment_slope_with_log_volume": 8.18, "hydrostatic_bulk_modulus_GPa": 147}, "ground_state": {"method": "r²SCAN", "program": "dft", "energy_above_hull_meV_per_atom": 22, "magnetic_order": "antiferromagnetic"}, "notes_on_the_results": {"notes": ["With 2% less and more volume (steps of 0.02 in ln V), and the shape and atoms relaxed, in the same magnetic order, the pressure changes by +3.20 and −2.70 GPa, which is a bulk modulus of 147 GPa. Each 1% of volume changes a by 0.36%, b by 0.31% and c by 0.33%.", "The integral of the spin density's size, which is 0.68 μB per atom, changes by −15.07% when squeezed and by +17.65% when stretched, so d ln m/d ln V is 8.18.", "Its elastic constants didn't settle whether the structure is mechanically stable, and these results are for it with its symmetry kept."]}, "run_times": {"this_property": ["r²SCAN relaxation in a fixed cell, 8 runs (32 atoms, 224 k-points, spin-polarised): from 9.7 min (5 steps) to 24 min (7 steps) on 16 vCPUs (Intel Xeon), summing to 1.9 h."]}}